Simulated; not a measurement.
{"material": "amorphous AlSmO₃ on InAs", "family": "amorphous insulators on silicon, germanium and other cubic channels", "design": {"channel": "InAs", "host": "Sm", "guest": "Al", "share": 0.5, "nitrogen": 0}, "what": "one cell of amorphous AlSmO₃", "formula": "Al21Sm21O63", "method": "Quenched from the melt with the learned potential PET-MAD, which also gave the vibrations, and relaxed with its cell in r²SCAN (our DFT code). The gap with vibrations is from one snapshot, so its difference from the gap at rest is noisy. A gap is at Γ. It passes over one filled level for every 20 anions, and up to as many empty ones that are spread over fewer than ten atoms. The optical permittivity is from r²SCAN in VASP.", "check_against_measurements": {"summary": "This method failed its check, against internal photoemission from one group on 12 channels and photoemission from seven groups on silicon. Between channels, a change in the insulator's conduction edge over the channel's valence edge was 0.68 eV off (root mean square), where 0.5 was allowed and predicting no change gives 0.70. A change of insulator was 0.69 eV off for electrons, against 0.64, and 0.87 for holes, against 0.92. Without silica, both were about twice as far off as predicting no change. Against internal photoemission, the conduction edges of insulators other than silica lay 0.5 eV too low on silicon, on average, and 0.5 eV too high on germanium. Barriers for holes were 0.7 eV too high on average, and Al₂O₃'s and HfO₂'s on silicon 0.9 to 2.3 eV too high. Nine of the alloy channels weren't compared, SiGe among them. The channel's gap, which the barrier for electrons subtracts, is unchecked, as are the density, the permittivity and the bonds.", "properties": {}}, "known_limit": "Where our DFT code holds a lanthanide's 4f shell in the core, it uses pslibrary's PAW files with an added f projector. That projector was set by agreement with VASP, so a repeat in VASP isn't wholly independent.", "caveats": ["The learned potential treated Sm as Y. DFT has Sm with its 4f shell in the core, so the edges leave out any 4f levels.", "By our own rule, a cell is partly crystallised if its cations' strongest Bragg peak is over half a perfect crystal's. Glassy ones have 0.15 to 0.4 of it, and some lie between.", "The hybrid's gaps of these glasses can miss those of real films by about 2 eV either way. Silica's is 9.9 eV against a measured 8.9 (Afanas'ev and Stesmans, 2000)."], "quench_ps": 13.8, "partly_crystallised": false, "density_g_cm3": 5.459, "optical_permittivity_zz": 3.401, "gap_ev": {"r2scan": 4.557, "hse06": 5.577, "dielectric_dependent_pbe0": 6.73, "dielectric_dependent_pbe0_with_vibrations": 6.413}, "cations": {"Al": {"anions_around": 4.238, "median_bond_angstrom": 1.777}, "Sm": {"anions_around": 6.857, "median_bond_angstrom": 2.407}}, "largest_force_left_ev_angstrom": 0.027, "structure_from_learned_potential": {"lattice_angstrom": [[11.107, 0.0, 0.0], [0.0, 11.107, 0.0], [0.0, 0.0, 11.107]], "sites_fractional": [["O", 0.3159, 0.9026, 0.3832], ["Al", 0.7155, 0.0066, 0.0146], ["Al", 0.207, 0.7791, 0.0778], ["Sm", 0.6619, 0.9641, 0.5051], ["Al", 0.3339, 0.8748, 0.5353], ["O", 0.8545, 0.1992, 0.7399], ["O", 0.9906, 0.1594, 0.0414], ["Al", 0.3417, 0.4292, 0.3078], ["O", 0.8183, 0.8439, 0.4698], ["O", 0.3708, 0.3356, 0.1812], ["Al", 0.9061, 0.9635, 0.3794], ["O", 0.233, 0.8312, 0.929], ["O", 0.3897, 0.5695, 0.7777], ["Al", 0.4148, 0.5579, 0.9432], ["O", 0.2078, 0.3388, 0.376], ["O", 0.608, 0.1138, 0.3786], ["O", 0.444, 0.9768, 0.5786], ["O", 0.1054, 0.469, 0.1353], ["O", 0.8386, 0.0812, 0.4675], ["Al", 0.7256, 0.4153, 0.8823], ["O", 0.2649, 0.5541, 0.3831], ["O", 0.736, 0.6819, 0.1315], ["Al", 0.2586, 0.2335, 0.4846], ["O", 0.9559, 0.586, 0.2958], ["O", 0.7282, 0.1539, 0.0762], ["O", 0.0711, 0.7011, 0.7606], ["O", 0.1129, 0.0167, 0.8558], ["Sm", 0.0664, 0.266, 0.2383], ["O", 0.841, 0.9112, 0.2411], ["O", 0.374, 0.1547, 0.4155], ["O", 0.6402, 0.3616, 0.2478], ["Sm", 0.5218, 0.2285, 0.5246], ["Sm", 0.7669, 0.2305, 0.3371], ["Sm", 0.4551, 0.0239, 0.2902], ["O", 0.8739, 0.3522, 0.9263], ["O", 0.3367, 0.8612, 0.1467], ["O", 0.334, 0.2839, 0.6262], ["O", 0.7284, 0.5196, 0.7684], ["Sm", 0.0768, 0.4948, 0.4454], ["O", 0.2106, 0.8872, 0.6376], ["Al", 0.5754, 0.4723, 0.343], ["Sm", 0.7635, 0.4975, 0.5717], ["O", 0.1849, 0.5093, 0.6261], ["O", 0.4459, 0.1144, 0.0974], ["O", 0.4051, 0.0618, 0.8128], ["O", 0.7316, 0.7644, 0.8778], ["Sm", 0.7911, 0.4997, 0.187], ["Al", 0.3139, 0.204, 0.115], ["O", 0.0441, 0.9032, 0.4279], ["Sm", 0.9559, 0.2056, 0.5647], ["Sm", 0.2742, 0.3604, 0.8094], ["Al", 0.5105, 0.9734, 0.7233], ["O", 0.1781, 0.7223, 0.2301], ["O", 0.533, 0.6571, 0.9617], ["Sm", 0.5516, 0.3064, 0.0652], ["Sm", 0.3805, 0.5302, 0.5666], ["O", 0.6442, 0.8692, 0.6798], ["Al", 0.9555, 0.3143, 0.7971], ["O", 0.2787, 0.6114, 0.0052], ["O", 0.8782, 0.3188, 0.1827], ["Sm", 0.2331, 0.0686, 0.7108], ["Sm", 0.5849, 0.6754, 0.7545], ["O", 0.9597, 0.6079, 0.5705], ["O", 0.6915, 0.0244, 0.8567], ["O", 0.578, 0.5712, 0.5857], ["Sm", 0.1605, 0.9528, 0.2792], ["Al", 0.6543, 0.7442, 0.0147], ["O", 0.6429, 0.2812, 0.8592], ["O", 0.2159, 0.1298, 0.211], ["Al", 0.8566, 0.2455, 0.0463], ["O", 0.6138, 0.107, 0.6576], ["O", 0.9816, 0.0785, 0.2688], ["Al", 0.9423, 0.9868, 0.1358], ["Al", 0.0646, 0.6185, 0.1923], ["Sm", 0.2721, 0.7357, 0.7635], ["Al", 0.1353, 0.5404, 0.9949], ["Al", 0.7034, 0.1644, 0.7749], ["Al", 0.1048, 0.1508, 0.9328], ["O", 0.4506, 0.8349, 0.7982], ["O", 0.1079, 0.4754, 0.8552], ["O", 0.0568, 0.6763, 0.0376], ["Sm", 0.729, 0.7583, 0.31], ["Al", 0.7576, 0.8908, 0.7895], ["O", 0.6047, 0.8974, 0.0509], ["O", 0.7058, 0.3229, 0.5028], ["Sm", 0.9904, 0.804, 0.5893], ["O", 0.1414, 0.1479, 0.5464], ["O", 0.4576, 0.3996, 0.4279], ["O", 0.4649, 0.5538, 0.262], ["O", 0.0784, 0.906, 0.1035], ["Al", 0.05, 0.546, 0.7064], ["O", 0.0961, 0.2397, 0.7959], ["O", 0.9566, 0.4076, 0.671], ["O", 0.3634, 0.7218, 0.5455], ["O", 0.5648, 0.8558, 0.3524], ["Sm", 0.0174, 0.849, 0.9044], ["O", 0.2372, 0.2247, 0.9772], ["O", 0.8626, 0.949, 0.0037], ["Sm", 0.3656, 0.7172, 0.3109], ["Sm", 0.4116, 0.937, 0.9742], ["O", 0.9613, 0.3237, 0.4092], ["O", 0.9038, 0.8956, 0.7385], ["O", 0.6842, 0.4471, 0.0287], ["O", 0.7074, 0.5596, 0.3673], ["O", 0.4182, 0.401, 0.9434]]}, "structure_after_r2scan": {"lattice_angstrom": [[11.217, -0.307, -0.13], [-0.307, 11.283, 0.032], [-0.13, 0.032, 11.383]], "sites_fractional": [["O", 0.2948, 0.8976, 0.3911], ["Al", 0.7293, 0.0091, 0.0198], ["Al", 0.2128, 0.823, 0.1095], ["Sm", 0.6511, 0.9607, 0.5077], ["Al", 0.3269, 0.8685, 0.5398], ["O", 0.8508, 0.2069, 0.7382], ["O", 0.9982, 0.1854, 0.0311], ["Al", 0.3474, 0.4289, 0.3069], ["O", 0.8052, 0.838, 0.4794], ["O", 0.3661, 0.3416, 0.1796], ["Al", 0.892, 0.9562, 0.3923], ["O", 0.2337, 0.8178, 0.9551], ["O", 0.4153, 0.5681, 0.767], ["Al", 0.4194, 0.5531, 0.9293], ["O", 0.2116, 0.3367, 0.3768], ["O", 0.5979, 0.1157, 0.3804], ["O", 0.4433, 0.9705, 0.5783], ["O", 0.1173, 0.4578, 0.1108], ["O", 0.8268, 0.0767, 0.4636], ["Al", 0.7292, 0.4145, 0.8747], ["O", 0.2725, 0.5472, 0.3826], ["O", 0.7241, 0.6887, 0.1347], ["Al", 0.2616, 0.2472, 0.4923], ["O", 0.9853, 0.565, 0.2841], ["O", 0.7322, 0.1553, 0.0745], ["O", 0.0631, 0.6913, 0.7705], ["O", 0.1218, 0.0128, 0.8747], ["Sm", 0.0686, 0.2817, 0.2185], ["O", 0.8428, 0.8905, 0.2584], ["O", 0.3513, 0.1466, 0.4234], ["O", 0.6426, 0.3647, 0.2367], ["Sm", 0.5245, 0.224, 0.5273], ["Sm", 0.7696, 0.2295, 0.3265], ["Sm", 0.4416, 0.0259, 0.2839], ["O", 0.868, 0.3494, 0.9176], ["O", 0.3541, 0.8794, 0.1594], ["O", 0.3364, 0.3025, 0.6224], ["O", 0.7325, 0.5182, 0.7625], ["Sm", 0.0787, 0.4911, 0.4451], ["O", 0.2078, 0.8817, 0.6415], ["Al", 0.5823, 0.4654, 0.3343], ["Sm", 0.7693, 0.4977, 0.5659], ["O", 0.1901, 0.5221, 0.6451], ["O", 0.4378, 0.1232, 0.0944], ["O", 0.4099, 0.0598, 0.807], ["O", 0.7337, 0.7737, 0.8881], ["Sm", 0.8, 0.5099, 0.1739], ["Al", 0.3105, 0.2117, 0.1064], ["O", 0.0287, 0.9226, 0.4539], ["Sm", 0.951, 0.2046, 0.5671], ["Sm", 0.2662, 0.3755, 0.8085], ["Al", 0.5074, 0.9714, 0.7222], ["O", 0.2051, 0.6945, 0.1958], ["O", 0.522, 0.6666, 0.9667], ["Sm", 0.5559, 0.3059, 0.0544], ["Sm", 0.3913, 0.528, 0.5629], ["O", 0.6447, 0.8766, 0.6909], ["Al", 0.9612, 0.3241, 0.7956], ["O", 0.2606, 0.5654, 0.9269], ["O", 0.8772, 0.3246, 0.1711], ["Sm", 0.2304, 0.066, 0.7197], ["Sm", 0.5949, 0.6763, 0.7516], ["O", 0.9642, 0.6063, 0.5684], ["O", 0.7112, 0.0299, 0.8649], ["O", 0.5897, 0.5861, 0.5736], ["Sm", 0.1627, 0.0351, 0.3625], ["Al", 0.6502, 0.751, 0.0174], ["O", 0.6422, 0.2795, 0.8544], ["O", 0.2092, 0.1379, 0.1972], ["Al", 0.8602, 0.2489, 0.0386], ["O", 0.6131, 0.1038, 0.6663], ["O", 0.9728, 0.0784, 0.272], ["Al", 0.948, 0.9624, 0.1636], ["Al", 0.082, 0.5986, 0.1726], ["Sm", 0.2718, 0.7195, 0.7716], ["Al", 0.1123, 0.5318, 0.971], ["Al", 0.7055, 0.165, 0.7803], ["Al", 0.1035, 0.1541, 0.9291], ["O", 0.4481, 0.8368, 0.7981], ["O", 0.0653, 0.4553, 0.8428], ["O", 0.0265, 0.645, 0.0301], ["Sm", 0.7045, 0.7483, 0.3179], ["Al", 0.7601, 0.8986, 0.7978], ["O", 0.6117, 0.9024, 0.0507], ["O", 0.707, 0.3201, 0.4954], ["Sm", 0.9859, 0.804, 0.6038], ["O", 0.1431, 0.1497, 0.5403], ["O", 0.4645, 0.3929, 0.4195], ["O", 0.4768, 0.5593, 0.272], ["O", 0.0803, 0.8951, 0.1301], ["Al", 0.0441, 0.5438, 0.7017], ["O", 0.0896, 0.2311, 0.7876], ["O", 0.9586, 0.4011, 0.655], ["O", 0.3609, 0.7215, 0.5473], ["O", 0.5474, 0.8567, 0.353], ["Sm", 0.0145, 0.8352, 0.923], ["O", 0.2404, 0.2303, 0.9666], ["O", 0.8722, 0.953, 0.0274], ["Sm", 0.3695, 0.7211, 0.3158], ["Sm", 0.4184, 0.9392, 0.974], ["O", 0.9623, 0.3176, 0.403], ["O", 0.9054, 0.8949, 0.7531], ["O", 0.6904, 0.4568, 0.0137], ["O", 0.7194, 0.5501, 0.3622], ["O", 0.4287, 0.4016, 0.9367]]}, "run_times": ["r²SCAN and HSE06 on the channel's crystal in our DFT code (8 atoms): 52 s on 16 vCPUs (AMD EPYC).", "melt, quench and vibrations of the glass with PET-MAD, 6 runs (105 atoms): 2,243 to 2,611 s each on 4 vCPUs (AMD EPYC).", "r²SCAN relaxation of the glass in our DFT code, 6 runs (105 atoms): 200 to 678 s each on 16 vCPUs (AMD EPYC, Intel Xeon).", "levels of the glass in our DFT code, once with HSE06 and twice with dielectric-dependent PBE0, 6 runs (105 atoms): 163 to 250 s each on 16 vCPUs (AMD EPYC).", "melt and quench of the insulator on the channel with PET-MAD, 10 runs (260 atoms): 699 to 1,397 s each on 16 vCPUs (AMD EPYC, Intel Xeon).", "r²SCAN relaxation of the stack in our DFT code, 10 runs (260 atoms): 432 to 1,750 s each on 16 vCPUs (AMD EPYC, Intel Xeon)."]}